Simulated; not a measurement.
{"formula": "Pd3V4Te16", "space_group": "C2/m", "property": "electric field gradients and quadrupole couplings", "method": {"name": "r²SCAN+rVV10", "program": "our DFT code", "known_error": "In our tests on 74 crystals, none a known magnet or with a U, 83 quadrupole couplings lay typically 10% from the measured ones, but small ones can be far off, and in four salts with nearly degenerate d orbitals Fe's Mössbauer splittings were mostly 1.6 to 3 times too large."}, "notes": ["The gradients are for atoms at rest. Vzz is the tensor's principal value of largest size. A coupling is the size of eQVzz/h, for the isotope's tabulated quadrupole moment Q (Stone, IAEA, INDC(NDS)-0833, 2021). A site's number counts its element's sites in the structure's order.", "Spin–orbit coupling is left out, which can move the gradients at and beside Te. In our tests it moved some heavy elements' by next to nothing, and Bi's in Bi₂Se₃ by over half.", "The gradients are those of the magnetic state, whose order, uneven filling of the orbitals or slight distortion can give a site a gradient or an asymmetry that the structure's symmetry forbids. Where it makes a site's atoms differ, the largest is given. An NQR line leaves out the hyperfine field of that order, which would split it.", "The remaining notes are on the crystal's structure and ground state.", "r²SCAN+rVV10 can give a metal moments that are too large, or that the real one lacks, and can choose the wrong order."], "caution": "Some of these results are doubtful; see the notes after them.", "values": {"sites": {"Pd1": {"Vzz_1e21_V_per_m2": 1.6, "asymmetry": 0.69, "isotope": "105Pd", "quadrupole_coupling_size_MHz": 25.5, "highest_NQR_line_MHz": 7.1}, "Pd2": {"Vzz_1e21_V_per_m2": 0.84, "asymmetry": 0.37, "isotope": "105Pd", "quadrupole_coupling_size_MHz": 13.4, "highest_NQR_line_MHz": 3.92}, "V1": {"Vzz_1e21_V_per_m2": 2.35, "asymmetry": 0.6, "Vzz_axis": "towards a neighbouring Te", "isotope": "51V", "quadrupole_coupling_size_MHz": 2.95, "highest_NQR_line_MHz": 0.609}, "V2": {"Vzz_1e21_V_per_m2": -0.82, "asymmetry": 0.84, "Vzz_axis": "at 52° to its shortest bond (to Te)", "isotope": "51V", "quadrupole_coupling_size_MHz": 1.03, "highest_NQR_line_MHz": 0.204}, "Te1": {"Vzz_1e21_V_per_m2": -24.0, "asymmetry": 0.67}, "Te2": {"Vzz_1e21_V_per_m2": 27.6, "asymmetry": 0.43}, "Te3": {"Vzz_1e21_V_per_m2": 29.6, "asymmetry": 0.22}, "Te4": {"Vzz_1e21_V_per_m2": 39.3, "asymmetry": 0.17}, "Te5": {"Vzz_1e21_V_per_m2": -30.1, "asymmetry": 0.01}, "Te6": {"Vzz_1e21_V_per_m2": -17.4, "asymmetry": 0.88}, "Te7": {"Vzz_1e21_V_per_m2": -39.2, "asymmetry": 0.3}, "Te8": {"Vzz_1e21_V_per_m2": -23.0, "asymmetry": 0.26}}}, "structure": {"cell": {"a": 20.961, "b": 3.793, "c": 17.522, "beta": 120.49}, "sites": [["Pd", "2a", 0, 0, 0], ["Pd", "4i", 0.1694, 0, 0.7003], ["V", "4i", 0.2919, 0, 0.4182], ["V", "4i", 0.4173, 0, 0.1504], ["Te", "4i", 0.0209, 0, 0.2645], ["Te", "4i", 0.1035, 0, 0.5218], ["Te", "4i", 0.1224, 0, 0.9856], ["Te", "4i", 0.1884, 0, 0.8665], ["Te", "4i", 0.2236, 0, 0.2477], ["Te", "4i", 0.305, 0, 0.5865], ["Te", "4i", 0.4302, 0, 0.3174], ["Te", "4i", 0.4603, 0, 0.8757]], "relaxed_in": "r²SCAN+rVV10", "starting_structure": "a guess, made by putting other elements into another crystal's structure, and relaxing or resizing it with learned potentials"}, "ground_state": {"method": "r²SCAN+rVV10", "program": "our DFT code", "energy_above_hull_meV_per_atom": 86, "magnetic_order": "ferrimagnetic", "kind_of_order_is_decided_in_this_method": false}, "notes_on_the_results": {"notes": ["At V2, a coarser mesh of k-points changes the gradient by 7%.", "By Löwdin's projections, V1's d orbitals hold 3.92 electrons, and dxy + dx²−y² − (dxz + dyz)/2 − dz² is +0.17, with z along the axis of Vzz; V2's d orbitals hold 3.95 electrons, and dxy + dx²−y² − (dxz + dyz)/2 − dz² is −0.01, with z along the axis of Vzz. These counts move charge from anions to cations, so they compare only between sites with like neighbours, and to about 0.03 electron. A positive imbalance makes Vzz more positive, but uneven p orbitals, which aren't counted, often outweigh it.", "The gradient at Pd1 and Pd2 is what is left of large parts that cancel. In our repeats of gradients over 0.3 × 10²¹ V/m² that passed our other checks, our DFT code's and VASP's sizes differed by over a quarter at 3 of 36 sites of Pd and 12 of 55 of Pt.", "At Pd1, Pd2, Te1, Te2, Te3, Te4, Te5, Te6, Te7 and Te8, a coarser mesh of k-points may change the gradient by up to a quarter, or by 0.04 × 10²¹ V/m² where it is small.", "Where the asymmetry is near 1, Vzz's sign and axis say little."]}, "run_times": {"this_property": ["Our DFT code, r²SCAN+rVV10 single point with electric field gradients, 2 runs (23 atoms, spin-polarised): 6.5 min (180 k-points) and 14 min (324 k-points) on 16 vCPUs (Intel Xeon).", "Our DFT code, r²SCAN+rVV10 single point (23 atoms, 240 k-points, spin-polarised): 6.7 min on 16 vCPUs (Intel Xeon).", "Together these used 7.3 vCPU-hours."]}}